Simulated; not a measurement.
{"formula": "La2CuPuS5", "space_group": "Cmc2_1", "property": "Bader charges", "method": {"name": "r²SCAN, with Bader's analysis of the density", "program": "our DFT code", "known_error": "In our tests on over 100 crystals, our DFT code's and VASP's mean charges of an element differed by 0.01 e in the median, and by about 0.3 e at most, in perchlorates, where our DFT code's match a calculation with all the electrons."}, "notes": ["Sites are numbered by element in the order of the structure's list, and are given only where an element's atoms differ by 0.05 e or more.", "A Bader charge is not an oxidation state: in a salt it's usually smaller, and in an alloy it also counts how the atoms share the space.", "Our own script averages the atoms' charges, and gives any maximum of the density on a bond between two like atoms of a non-metal or metalloid to those atoms.", "Electrons between the atoms, as in an electride, count as an atom's unless the density has a maximum there.", "The values leave out spin–orbit coupling.", "The remaining notes are on the crystal's structure and ground state.", "A partly filled 5f shell has several states in r²SCAN, and a calculation can end in one that is up to 0.1 eV per atom above the lowest, with another gap and another ranking of the magnetic orders.", "r²SCAN puts the filled 5f levels of plutonium too high and the empty ones too low, which can close a gap, and then makes its magnetic order unreliable.", "r²SCAN can give a metal moments that are too large, or that the real one lacks, and can choose the wrong order."], "caution": "The crystal's structure or ground state is in some doubt; see the notes after the results.", "structure": {"cell": {"a": 3.998, "b": 16.663, "c": 12.166}, "sites": [["La", "4a", 0, 0.1143, 0], ["La", "4a", 0, 0.1191, 0.3482], ["Cu", "4a", 0, 0.4523, 0.2721], ["Pu", "4a", 0, 0.1785, 0.6668], ["S", "4a", 0, 0.0149, 0.6853], ["S", "4a", 0, 0.2997, 0.0057], ["S", "4a", 0, 0.3163, 0.3292], ["S", "4a", 0, 0.3441, 0.6743], ["S", "4a", 0, 0.4927, 0.9427]], "relaxed_in": "r²SCAN", "starting_structure": "a calculated one from the Alexandria database"}, "values": {"mean_charges_e": {"La": 1.91, "Cu": 0.43, "Pu": 1.78, "S": -1.21}, "charges_of_unlike_sites_e": {"S1": -1.08, "S2": -1.26, "S3": -1.22, "S4": -1.28, "S5": -1.18}, "mean_basin_volumes_Å3": {"La": 20.7, "Cu": 12.9, "Pu": 20.0, "S": 25.7}}, "ground_state": {"method": "r²SCAN", "program": "our DFT code", "energy_above_hull_meV_per_atom": 16, "magnetic_order": "ferromagnetic", "kind_of_order_is_decided_in_this_method": false}, "notes_on_the_results": {"notes": ["The remaining notes are on the crystal's structure and ground state.", "The ground state's moments on plutonium are the spins alone, without the orbital moments that spin–orbit coupling brings. The real moments on plutonium, and their order, may be quite different, or they may vanish.", "The magnetic order is undecided, since the lowest states are too close to rank with confidence.", "The ground state's bands, in r²SCAN, touch or overlap only slightly, and that functional can close a real gap.", "Spin–orbit coupling takes the ground state's density of states at the Fermi level from 0.04 to 0.07 per eV per atom."]}, "run_times": {"this_property": ["Our DFT code, r²SCAN single point with Bader charges, with its SCF unconverged (36 atoms, 120 k-points, spin-polarised): 47 min on 16 vCPUs (AMD EPYC).", "Our DFT code, r²SCAN single point with Bader charges (36 atoms, 120 k-points, spin-polarised): 68 min on 32 vCPUs (Intel Xeon).", "Together these used 49 vCPU-hours."]}}